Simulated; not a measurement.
{"formula": "Pd6Zn5Si", "space_group": "Immm", "property": "electric field gradients and quadrupole couplings", "method": {"name": "r²SCAN", "program": "our DFT code", "known_error": "In our tests on 74 crystals, 83 quadrupole couplings of various elements lay typically 10% from the measured ones, and within 25% four times in five, though small ones can be far off."}, "notes": ["The gradients are for atoms at rest. Vzz is the tensor's principal value of largest size. A coupling is the size of eQVzz/h, for the isotope's tabulated quadrupole moment Q (Stone, IAEA, INDC(NDS)-0833, 2021). A site's number counts its element's sites in the structure's order."], "caution": "Some of these results are doubtful; see the notes after them.", "structure": {"cell": {"a": 4.058, "b": 6.813, "c": 12.058}, "sites": [["Pd", "4g", 0, 0.2788, 0], ["Pd", "8l", 0, 0.2354, 0.3375], ["Zn", "2b", 0, 0.5, 0.5], ["Zn", "4i", 0, 0, 0.1582], ["Zn", "4j", 0.5, 0, 0.318], ["Si", "2c", 0.5, 0.5, 0]], "relaxed_in": "r²SCAN", "starting_structure": "a calculated one from the Alexandria database"}, "values": {"sites": {"Pd1": {"Vzz_1e21_V_per_m2": 3.26, "asymmetry": 0.66, "isotope": "105Pd", "quadrupole_coupling_size_MHz": 52.1, "highest_NQR_line_MHz": 14.6}, "Pd2": {"Vzz_1e21_V_per_m2": 3.62, "asymmetry": 0.38, "isotope": "105Pd", "quadrupole_coupling_size_MHz": 57.8, "highest_NQR_line_MHz": 16.9}, "Zn1": {"Vzz_1e21_V_per_m2": -1.93, "asymmetry": 0.92, "Vzz_axis": "along b", "isotope": "67Zn", "quadrupole_coupling_size_MHz": 5.68, "highest_NQR_line_MHz": 1.52}, "Zn2": {"Vzz_1e21_V_per_m2": -2.41, "asymmetry": 0.07, "Vzz_axis": "along b", "isotope": "67Zn", "quadrupole_coupling_size_MHz": 7.12, "highest_NQR_line_MHz": 2.13}, "Zn3": {"Vzz_1e21_V_per_m2": -2.46, "asymmetry": 0.62, "Vzz_axis": "along b", "isotope": "67Zn", "quadrupole_coupling_size_MHz": 7.25, "highest_NQR_line_MHz": 2.04}, "Si": {"Vzz_1e21_V_per_m2": -0.84, "asymmetry": 0.36}}}, "ground_state": {"method": "r²SCAN", "program": "our DFT code", "energy_above_hull_meV_per_atom": 14, "magnetic_order": "none"}, "notes_on_the_results": {"notes": ["The gradient at Pd1 and Pd2 is what is left of large parts that cancel. In our repeats of gradients over 0.3 × 10²¹ V/m² that passed our other checks, our DFT code's and VASP's sizes differed by over a quarter at 3 of 36 sites of Pd and 12 of 55 of Pt.", "At Pd1, Pd2 and Si, a coarser mesh of k-points may change the gradient by up to a quarter, or by 0.04 × 10²¹ V/m² where it is small.", "Where the asymmetry is near 1, Vzz's sign and axis say little."]}, "run_times": {"this_property": ["Our DFT code, r²SCAN single point with electric field gradients (12 atoms, 1,152 k-points): 20 s on 16 vCPUs (AMD EPYC).", "Our DFT code, r²SCAN single point with electric field gradients (12 atoms, 480 k-points): 34 s on 4 vCPUs (AMD EPYC).", "Together these used 7.6 vCPU-minutes."]}}